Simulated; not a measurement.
{"material": "amorphous Ta₇₇Si₂₃", "nominal_atomic_percent": {"Si": 23.0, "Ta": 77.0}, "how_its_cells_were_made": "The learned potential PET-MAD-S 1.6 cooled 6 melts of about 100 atoms (starting temperature 3300 to 3700 K) at 36 to 40 K/ps, with its pressure corrected to DFT's, to 45% of their starting temperature, and then to 300 K in a few ps. VASP, in r²SCAN at one k-point, without spin, then relaxed each glass's atoms and volume at 0 K. So fast a quench leaves more disorder than a real glass has, and the composition may really crystallise or unmix.", "cell": "Number 3 of 6. One cell's values scatter about the glass's.", "atoms_in_the_cell": {"Si": 23, "Ta": 76}, "structure": {"method": "A learned potential's quench, relaxed in r²SCAN by VASP.", "cubic_cell_side_angstrom": 11.959, "positions_angstrom": {"Si": [[9.6, 0.28, 11.48], [11.61, 7.26, 2.61], [10.22, 4.22, 8.91], [2.64, 0.84, 0.57], [11.11, 11.1, 1.43], [11.26, 2.36, 4.09], [3.89, 8.56, 7.19], [10.74, 4.08, 0.5], [3.35, 4.38, 1.42], [6.9, 8.13, 4.12], [6.05, 10.89, 3.0], [5.23, 0.16, 6.75], [1.71, 6.02, 8.73], [9.72, 5.27, 5.42], [6.35, 3.1, 9.38], [8.17, 9.11, 8.82], [3.26, 11.27, 2.35], [6.15, 3.66, 3.23], [1.79, 2.36, 10.09], [2.44, 8.01, 1.31], [2.73, 3.52, 6.08], [2.97, 9.48, 9.5], [11.34, 7.78, 9.82]], "Ta": [[6.95, 5.28, 5.15], [5.52, 9.82, 5.56], [2.78, 11.03, 7.36], [4.28, 2.3, 11.24], [4.93, 2.29, 5.1], [0.27, 10.61, 5.78], [7.55, 6.42, 0.47], [5.45, 9.94, 8.73], [5.25, 11.85, 0.53], [4.05, 1.98, 2.41], [10.96, 2.37, 10.45], [2.53, 8.97, 5.13], [6.91, 8.9, 1.44], [10.45, 9.13, 7.61], [9.84, 9.09, 2.34], [11.55, 7.68, 5.18], [2.31, 6.22, 6.26], [5.84, 6.21, 2.68], [10.08, 0.04, 3.71], [1.09, 1.42, 5.74], [2.11, 6.62, 3.5], [7.21, 0.24, 4.85], [8.58, 2.88, 4.52], [2.1, 10.35, 0.26], [7.38, 10.96, 10.74], [0.34, 0.3, 11.38], [6.94, 2.19, 6.91], [0.33, 4.52, 5.37], [10.46, 2.95, 6.75], [9.97, 11.41, 9.09], [7.99, 4.7, 7.75], [10.2, 6.59, 0.48], [1.88, 7.56, 10.79], [4.51, 9.3, 11.54], [4.49, 6.65, 0.31], [10.2, 1.84, 1.58], [3.07, 0.0, 10.1], [11.91, 5.24, 10.5], [8.59, 7.44, 6.31], [8.58, 4.23, 10.91], [1.26, 8.39, 7.74], [3.99, 4.72, 4.2], [1.8, 3.27, 3.37], [6.31, 7.27, 7.74], [8.37, 4.22, 1.94], [9.95, 0.24, 6.41], [7.45, 1.79, 11.65], [0.91, 9.68, 2.98], [8.69, 1.86, 8.92], [4.08, 7.11, 9.28], [6.64, 8.13, 10.57], [5.87, 4.05, 0.61], [1.12, 2.95, 0.61], [11.09, 4.77, 2.94], [7.62, 11.08, 7.36], [3.41, 11.75, 4.8], [3.05, 4.71, 10.6], [11.93, 8.64, 0.38], [9.55, 9.42, 11.24], [6.12, 5.47, 10.04], [4.33, 8.95, 2.88], [8.96, 6.73, 9.49], [1.0, 0.62, 2.71], [8.35, 11.28, 1.62], [1.11, 5.72, 0.98], [0.97, 3.7, 8.04], [0.51, 10.16, 9.62], [7.0, 1.48, 2.41], [8.98, 9.81, 4.94], [0.53, 0.79, 8.4], [4.77, 7.06, 5.24], [11.15, 6.13, 7.51], [5.77, 0.64, 9.3], [3.52, 1.88, 7.93], [8.92, 6.7, 3.29], [4.89, 4.63, 7.35]]}}, "density": {"method": "The volume that VASP's r²SCAN gave after the learned potential's quench.", "known_error": "Against 31 measured amorphous metals it was 3% high on average, and its root-mean-square error in a change was 9%.", "g_per_cm3": 14.0}, "resistivity": {"method": "Calculated by the Kubo–Greenwood formula, in r²SCAN without spin, by our plane-wave PAW DFT code, at 500 eV on a shifted 3×3×3 mesh. The formula's delta function is broadened to a half-width of 0.1 eV at 1/e of its height. The conductivity is averaged over the axes. The structure is VASP's relaxed one, with no thermal motion, so the temperature enters only by the Fermi function. Spin–orbit coupling, localisation beyond the cell, and a real sample's impurities, voids and surfaces are left out.", "known_error": "It narrowly missed our bar on 93 measured amorphous metals with under 40% of Mn, Fe and Co. It was about 10% low on average, and the root-mean-square error of the logarithm was 26% (32% among films), against 53% for one constant. By a split made afterwards, the 71 that are based on transition metals give 21% against 28%, with 83% of clearly different pairs in the right order, where our bar is 85%. All ten that measure over 300 µΩ cm came out at 0.4 to 0.7 of that. Only one of the 93 held nitrogen, and none was a boride or phosphide of an early transition metal.", "at_300_k_microohm_cm": 183.0, "at_other_broadenings_microohm_cm": {"0.05 eV": 196.0, "0.2 eV": 174.0, "0.4 eV": 173.0}, "notes_on_the_results": {"cautions": ["Among the checked alloys that were calculated at 100 to 200 µΩ cm, one constant did as well as this method (22%), so a small difference from another such alloy may not be real."]}}, "density_of_states": {"method": "Our sums over the same levels, in r²SCAN without spin, by our plane-wave PAW DFT code, each broadened by exp(−x²/s²) with s = 0.15 eV, and counting both spins.", "known_error": "It wasn't checked against measurements. A measured Sommerfeld coefficient is larger than the bare one, by the electrons' coupling to vibrations and spins.", "at_the_fermi_level_per_ev_and_atom": 0.63}, "run_times": ["r²SCAN ground state and Kubo–Greenwood sums in our DFT code (99 atoms): 233 s on 16 vCPUs (AMD EPYC)."]}